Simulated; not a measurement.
{"fragment": "HI", "formula": "HI", "covered_by": "PF3*, 3 in the cell, or 2.9 a nm²", "face": "Ru(0001)", "about": "Part of a network of reactions for the thermal atomic layer deposition of Ru on itself. The slab was cut from the crystal at rev-vdW-DF2's lattice (a = 2.711, c = 4.276 Å), and is 6.4 Å thick, with its lowest 50% of atoms held. In rev-vdW-DF2's tests of this slab with Cl, CO and an adatom, a finer k-mesh than the energies' moved an energy of adsorption by up to 0.01 eV (0.5%), a wider cell (where the site was the same) by 0.01 eV (0.6%), and more held layers by 0.07 eV (3.3%), where the percentages are of those energies' mean size.", "method": "Plane-wave PAW DFT in our DFT code. rev-vdW-DF2 made the structures and vibrations, from starts that learned potentials proposed, and r²SCAN+rVV10, optB88-vdW and RPBE are single points on those structures. optB88-vdW is close kin to rev-vdW-DF2, so their agreement shows little. RPBE has no dispersion, so it binds large fragments too weakly, to the slab and to each other. A star marks what is adsorbed. Energies are electronic, with no zero-point energy unless they say so. PET-MAD ran with D3 dispersion. The slab is Ru64, with its lowest 32 atoms held, in a cell of 1.02 nm² by 22.5 Å, with a dipole correction. Its k-mesh is 2×2 shifted for structures and 3×3 shifted for energies, which are extrapolated from a Gaussian smearing of 0.2 eV. Each energy had a search for lower electronic states. rev-vdW-DF2's also tested for a magnet, and the other methods have spin only where it found one. In a bond or a structure the slab's atoms are marked (s) and the layer's (l), and z is from the slab's highest atom under the layer alone. Atoms count as bonded within 1.22 times the sum of their covalent radii plus 0.1 Å, and hollows of different stacking aren't told apart. Wavenumbers are with the slab held still, so by the reduced mass the stretch of a bond to one of its atoms is too low, by up to about half where that atom is much the lighter. The layer is held still too, so the stretch of a heavy atom's bond to one of its light atoms can be several times too low. The layer's copies are spectators, and whatever the equation names is added to them. Every structure has that same count, which stay whole on the slab but are arranged anew, and its energy is taken against the layer alone, as its own search arranged it, which needn't be the lowest way. What is added can squeeze the spectators into the rest of a small cell, which can cost more than on a wide face at this coverage. Only a metal atom that is added, bare or in a complex, may bond to spectators, and not if one of its ligands is their like. Any other bond to one counts as another species, and so as another step. Whether such a layer would form, or last at a process's temperature, isn't tested here.", "the_layer_alone_in_rev-vdW-DF2": {"copies_by_their_bonds": {"P to 1 Ru": 3}}, "known_errors": ["Against 9 binding energies of H, O and small molecules on Ru, Rh and Ir, derived from measurements, the mean absolute error was 0.33 eV (29% of the mean size) in rev-vdW-DF2, 0.49 (43%) in r²SCAN+rVV10, 0.33 (29%) in optB88-vdW and 0.29 (25%) in RPBE. In rev-vdW-DF2, all of them were too strong. RPBE's error is mostly that of NH₃ and two alkanes, which it binds too weakly or not at all. In rev-vdW-DF2, 7 differences between them of over 0.2 eV (0.61 on average) were 25% off, and 100% had the right sign. So rev-vdW-DF2 missed our pass mark (0.2 eV and 25%, with differences under 50% off and 85% right in sign). Trends between faces are barely tested. No measured case had a halogen, a precursor or a large ligand, or was on Mo or a compound.", "That check is of clean faces. Among spectators only two values were checked, water's binding among O on Ru and CO's barrier to burning among O on Rh (with 0.44 of a layer, against the measured 0.5), and the mean absolute error was 0.18 eV (20% of the mean size) in rev-vdW-DF2, 0.33 (37%) in r²SCAN+rVV10, 0.18 (21%) in optB88-vdW and 0.27 (30%) in RPBE. These are too few for a pass.", "A lower arrangement may exist. A fragment that is no step's reactant has seldom had such a start.", "Of 161 random states and tops on covered faces, a search twice as long from another seed found one lower by over 0.1 eV for 29 (18%), by 1.12 eV at most, and only a higher one for 25. It found one for 1 of the 2 that had none.", "In 14 random cases with no spin in the narrower cells, VASP's r²SCAN+rVV10 gave the saddles' heights over their two ends within 0.008 eV of this program's on average (1.0% of their mean size), and 0.04 eV at worst."], "search": "The learned potential PET-MAD relaxed 72 starts, and then 32 changes to the lowest. Some were set aside, as it broke up (22 starts); a spectator broke up (1 start). Another learned potential relaxed the lowest again. DFT relaxed 5 of the proposed structures.", "reaction": "HI(g) → HI*", "its_energy_eV": {"covered": {"rev-vdW-DF2": -1.02, "r²SCAN+rVV10": -1.16, "optB88-vdW": -0.99, "RPBE": -0.18, "range": "0.98 eV, 117% of their mean size (0.17 eV without RPBE)", "signs": "agree"}}, "in_rev-vdW-DF2": {"bonded": "I to 2 Ru", "bonds_to_the_slab_Å": {"I1–Ru(s)": [2.72, 2.75]}, "own_bonds_Å": {"I1–H2": 1.69}, "bader_charge_e": 0.22, "bader_charges_e": {"I1": 0.26, "H2": -0.04}, "work_function_eV": {"the_layer_alone": 5.68, "with_it": 5.18}, "wavenumbers_cm-1": "48 60 102 320 386 1809", "to_the_nearest_spectators_Å": ["H2–F(l) 2.36", "I1–F(l) 3.46", "I1–P(l) 4.16"], "structure_Å": "I1 0.00 0.00 2.29; H2 1.33 -0.83 2.91; Ru(s) 0.80 1.07 -0.08; Ru(s) -0.54 -1.28 -0.08; F(l) 3.68 -0.68 3.04; F(l) -2.28 2.50 3.02; P(l) -1.92 -3.69 2.19"}, "notes": ["So that value says nothing of the layer's effect, and isn't given."], "run_times": ["a search for a fragment's layers with the learned potential PET-MAD (96 atoms): 1,696 s on 16 vCPUs (AMD EPYC).", "anneals by molecular dynamics, and relaxations with a learned potential, and not DFT (76 atoms): 89 s on one shared H100.", "relaxations with a learned potential, and not DFT, 2 runs (76 to 78 atoms): 2 to 3 s each on one shared H100.", "rev-vdW-DF2 relaxation of a slab in our DFT code, 9 runs (76 to 78 atoms): 71 to 445 s each on 16 vCPUs (AMD EPYC, Intel Xeon).", "rev-vdW-DF2 single point on a slab in our DFT code, with a search for lower electronic states, 3 runs (76 to 78 atoms): 54 to 348 s each on 16 vCPUs (AMD EPYC, Intel Xeon).", "a search for a fragment's poses with the learned potential PET-MAD (66 atoms): 152 s on 16 vCPUs (AMD EPYC).", "a search for a fragment's poses among spectators with the learned potential PET-MAD (78 atoms): 220 s on 16 vCPUs (AMD EPYC).", "r²SCAN+rVV10 single point on a slab in our DFT code, with a search for lower electronic states, 2 runs (76 to 78 atoms): 126 to 203 s each on 16 vCPUs (AMD EPYC, Intel Xeon).", "optB88-vdW single point on a slab in our DFT code, with a search for lower electronic states, 2 runs (76 to 78 atoms): 47 to 50 s each on 16 vCPUs (AMD EPYC).", "RPBE single point on a slab in our DFT code, with a search for lower electronic states, 2 runs (76 to 78 atoms): 32 to 47 s each on 16 vCPUs (AMD EPYC, Intel Xeon).", "rev-vdW-DF2 force constants of an adsorbate by finite differences in our DFT code (78 atoms): 241 s on 16 vCPUs (Intel Xeon)."]}